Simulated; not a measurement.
{"material": "amorphous SiO₂/largely crystalline HfO₂ with an oxide layer of 50% Ce and 50% Nb", "family": "dipole layers between amorphous silica and largely crystalline hafnia", "design": {"dopant": "Nb", "codopant": "Ce", "share": 50}, "added_cations_1e14_per_cm2": {"Ce": 3.63, "Nb": 3.63}, "method": "Learned potentials made this structure. NEP89 quenched the two films, and PET-MAD relaxed them, and then, with every mass set to 25 u, melted the middle of the stack at 5000 K, held it at 3200 K for 4.5 ps, cooled it to 1400 K in 9 ps and then to 100 K, and relaxed it. r²SCAN at 500 eV (PAW, Γ point, dipole correction) then relaxed it for up to 12 steps, towards 0.12 eV/Å. Atoms tagged 0 stayed where the potentials put them, and those tagged 2 moved as one body. The undoped stacks' and crystalline oxides' values were calculated beforehand in the DFT code, with the same PAW files. A threshold shift is the vacuum step of a blank, which is the same stack with a layer of HfO₂, less this stack's.", "check_against_measurements": "This method missed its check: for six elements, differences between mean shifts were 0.32 V off, where 0.25 was allowed and predicting no change gives 0.44. That supports a large change's direction, and not its size. The other quantities are unchecked. No measured shift was compared for Ce. No measured shift was compared for Nb.", "limits": "There is no silicon channel, gate metal or fixed charge, and the layer was put at the interface by hand. The potentials have no explicit long-range electrostatics. PET-MAD's energies favour large dipoles more than r²SCAN's do, so it probably exaggerates differences between layers. The slab's free faces can set its gap. The melt's height is fixed by an assumed volume for each oxide, which the added thickness mostly repeats.", "note": "This is one small glass. Its step scatters from glass to glass by 0.6 to 1.2 V, depending on the layer, so only the mean of many is a prediction. A state's shares are as the DFT code divides it among the atoms, and another division would give other shares.", "zero_of_the_shifts": "The blank only adds HfO₂ to HfO₂, which should shift nothing, yet its vacuum step lies 0.26 ± 0.05 V from that of the stack with no layer, for an unknown cause. So the zero of these shifts is unsure by about that much, and those from the blank were mostly more negative than the measured ones.", "threshold_shift_of_all_cells_V": {"mean": -0.477, "standard_error": 0.052, "cells": 123, "mean_from_the_stack_with_no_layer": -0.204}, "r2SCAN": {"vacuum_step_hafnia_less_silica_eV": -1.264, "slab_gap_eV": 1.153, "highest_filled_state_shares": {"O": 0.95, "Si": 0.0, "Hf": 0.05, "Ce": 0.0, "Nb": 0.0}, "lowest_empty_state_shares": {"O": 0.03, "Si": 0.0, "Hf": 0.0, "Ce": 0.97, "Nb": 0.0}, "threshold_shift_V": -0.158, "largest_force_left_eV_per_angstrom": 0.106, "dopants": {"Ce": {"effective_coordination_number": 5.08, "oxygen_bond_angstrom": 2.231, "share_of_its_oxygens_on_Si": 0.52, "share_of_its_oxygens_on_Hf": 0.67}, "Nb": {"effective_coordination_number": 4.67, "oxygen_bond_angstrom": 1.917, "share_of_its_oxygens_on_Si": 0.33, "share_of_its_oxygens_on_Hf": 0.61}}, "Si_O_Si_bridges": 40, "oxygens_on_one_Si": 16, "O_O_bonds": 0}, "structure_from_the_learned_potentials": {"cell_angstrom": [10.5, 10.5, 30.0], "elements": "O O Si O O O O O O Si Si O Si Si Si O O O Si O O O Si O O O Si Si O O Si O O O Si O Si O O Si O O O O O Si O Si O Si Si O O Si Si Si O O O O O Si O O O O Si Si O O O O Hf Hf O Hf O O Hf O Hf O O Hf Hf O Hf O Hf O O O O O O Hf O O O O O Hf O Hf O O Hf Hf O O Hf O O O O O O O O O Hf O O O O Hf O O Hf Hf Hf O O Hf O Hf Hf O O O O O Hf O O O O O Ce Ce O O O O O O O O O Nb Nb O Ce Nb Nb Ce O O O O", "tags": "10000100011111010100010000011110100100011101110110011100100100010010101011121212111122212122221111112211112121212221212212112212111122222222112211111111111111111111111111", "positions_angstrom": [[5.325, 4.37, 10.454], [2.27, 1.735, 8.685], [4.449, 5.534, 6.487], [8.019, 7.15, 5.494], [8.524, 3.012, 6.719], [9.366, 4.227, 11.504], [5.318, 6.712, 5.746], [0.569, 9.319, 8.934], [6.514, 10.289, 7.985], [3.124, 0.801, 9.793], [8.987, 4.666, 15.694], [5.829, 8.848, 10.077], [0.98, 1.426, 11.902], [3.633, 9.185, 13.519], [6.81, 8.898, 8.802], [7.442, 8.336, 14.709], [5.598, 1.404, 6.122], [8.335, 9.023, 9.415], [6.651, 0.181, 6.386], [6.735, 7.722, 7.692], [9.37, 0.597, 8.138], [3.927, 9.106, 11.914], [8.494, 4.187, 7.831], [1.124, 5.967, 8.61], [9.398, 8.479, 7.185], [2.342, 7.92, 7.463], [1.857, 1.486, 7.097], [10.22, 3.48, 10.342], [4.659, 0.748, 10.415], [0.24, 0.265, 12.74], [8.902, 3.939, 13.026], [7.057, 4.287, 8.532], [3.583, 3.769, 12.268], [2.818, 5.676, 6.393], [5.484, 4.293, 8.876], [10.417, 1.954, 10.802], [4.62, 2.615, 6.619], [8.17, 0.663, 5.95], [8.886, 5.684, 7.415], [6.5, 2.889, 15.356], [5.667, 4.228, 14.949], [4.896, 6.07, 12.479], [1.88, 10.378, 6.865], [2.169, 4.977, 14.096], [2.34, 8.3, 13.963], [1.57, 5.713, 10.198], [4.791, 5.529, 8.082], [2.656, 3.493, 13.567], [7.481, 4.677, 13.152], [1.972, 9.331, 8.098], [1.638, 6.504, 7.143], [0.879, 6.561, 11.417], [3.663, 0.233, 13.977], [4.231, 5.024, 11.455], [9.27, 1.555, 6.815], [6.573, 7.714, 6.072], [3.166, 5.783, 10.478], [0.367, 1.914, 6.538], [4.869, 4.063, 5.887], [6.247, 10.114, 12.401], [4.868, 2.918, 8.221], [9.285, 6.987, 6.533], [3.149, 9.836, 9.09], [4.69, 0.178, 18.876], [9.59, 3.572, 8.859], [6.321, 9.27, 5.6], [5.167, 9.867, 11.172], [9.541, 9.507, 8.441], [2.269, 0.9, 11.142], [3.066, 2.214, 6.3], [1.181, 4.147, 10.366], [0.346, 6.641, 6.142], [1.378, 8.85, 16.51], [2.591, 1.996, 19.187], [9.978, 8.865, 20.471], [2.943, 0.771, 22.968], [1.543, 8.702, 18.539], [8.192, 9.862, 22.49], [4.866, 9.386, 20.356], [6.441, 7.457, 24.503], [8.638, 7.856, 16.559], [9.511, 4.82, 20.386], [3.24, 5.914, 20.795], [4.01, 1.075, 15.796], [9.942, 6.018, 22.98], [2.938, 4.644, 24.453], [8.196, 3.354, 24.076], [5.883, 5.087, 18.412], [4.694, 8.605, 24.074], [6.423, 0.474, 20.864], [1.194, 7.134, 22.687], [4.691, 1.889, 22.683], [4.693, 7.136, 22.685], [2.94, 9.895, 24.436], [4.714, 7.821, 18.775], [8.285, 9.807, 20.428], [3.063, 2.033, 17.316], [1.255, 3.452, 19.243], [9.558, 1.049, 20.889], [8.0, 0.321, 18.631], [9.941, 7.456, 24.502], [2.943, 6.018, 22.98], [6.748, 8.506, 20.218], [8.682, 3.034, 20.798], [4.31, 2.826, 19.818], [6.819, 3.191, 20.373], [6.442, 6.021, 22.977], [1.296, 9.672, 20.305], [9.946, 2.204, 24.496], [5.682, 10.233, 16.006], [8.193, 8.608, 24.075], [3.368, 2.833, 14.854], [8.198, 4.613, 22.497], [1.197, 1.888, 22.678], [1.188, 9.86, 22.489], [0.064, 7.54, 15.544], [6.445, 9.9, 24.446], [2.98, 8.539, 20.58], [4.698, 9.861, 22.49], [9.947, 4.646, 24.454], [2.745, 7.05, 19.05], [2.942, 2.201, 24.503], [6.37, 1.588, 14.414], [0.906, 10.432, 15.289], [4.688, 4.61, 22.497], [4.692, 3.354, 24.078], [6.327, 5.957, 20.823], [6.443, 4.647, 24.448], [4.788, 4.754, 20.239], [4.742, 8.35, 16.667], [6.8, 6.816, 18.948], [3.404, 5.081, 18.469], [8.191, 7.137, 22.685], [9.944, 0.769, 22.97], [6.442, 2.207, 24.499], [1.193, 8.604, 24.074], [6.442, 0.771, 22.971], [2.945, 7.454, 24.506], [9.942, 9.898, 24.445], [8.194, 1.888, 22.683], [0.912, 6.191, 18.924], [2.721, 0.672, 20.783], [1.195, 3.353, 24.076], [1.193, 4.609, 22.494], [9.144, 2.688, 18.817], [9.799, 9.522, 17.231], [8.669, 6.745, 18.263], [9.157, 2.412, 13.487], [4.19, 4.652, 16.642], [6.312, 6.263, 14.052], [6.752, 8.142, 17.308], [3.24, 9.801, 16.503], [9.94, 1.733, 16.327], [0.897, 0.699, 18.822], [8.507, 10.472, 14.62], [1.415, 2.525, 13.065], [8.096, 6.011, 15.706], [5.614, 2.447, 16.702], [4.951, 8.534, 14.302], [9.728, 0.952, 17.942], [6.576, 10.024, 14.302], [7.983, 3.384, 15.783], [6.129, 1.743, 18.927], [10.047, 0.882, 14.427], [10.46, 4.692, 18.763], [0.979, 6.657, 13.613], [5.095, 6.483, 15.905], [2.859, 7.305, 16.9], [9.793, 4.754, 14.219], [10.074, 4.604, 16.87]]}, "structure_after_r2SCAN": {"cell_angstrom": [10.5, 10.5, 30.0], "elements": "O O Si O O O O O O Si Si O Si Si Si O O O Si O O O Si O O O Si Si O O Si O O O Si O Si O O Si O O O O O Si O Si O Si Si O O Si Si Si O O O O O Si O O O O Si Si O O O O Hf Hf O Hf O O Hf O Hf O O Hf Hf O Hf O Hf O O O O O O Hf O O O O O Hf O Hf O O Hf Hf O O Hf O O O O O O O O O Hf O O O O Hf O O Hf Hf Hf O O Hf O Hf Hf O O O O O Hf O O O O O Ce Ce O O O O O O O O O Nb Nb O Ce Nb Nb Ce O O O O", "tags": "10000100011111010100010000011110100100011101110110011100100100010010101011121212111122212122221111112211112121212221212212112212111122222222112211111111111111111111111111", "positions_angstrom": [[5.269, 4.363, 10.453], [2.27, 1.735, 8.685], [4.449, 5.534, 6.487], [8.019, 7.15, 5.494], [8.524, 3.012, 6.719], [9.234, 4.242, 11.418], [5.318, 6.712, 5.746], [0.569, 9.319, 8.934], [6.514, 10.289, 7.985], [3.062, 0.792, 9.802], [8.669, 4.672, 15.523], [5.777, 8.827, 10.038], [0.829, 1.361, 11.826], [3.371, 9.17, 13.369], [6.81, 8.898, 8.802], [7.106, 8.361, 14.726], [5.598, 1.404, 6.122], [8.33, 9.024, 9.42], [6.651, 0.181, 6.386], [6.735, 7.722, 7.692], [9.37, 0.597, 8.138], [3.761, 9.055, 11.785], [8.494, 4.187, 7.831], [1.124, 5.967, 8.61], [9.398, 8.479, 7.185], [2.342, 7.92, 7.463], [1.857, 1.486, 7.097], [10.158, 3.467, 10.339], [4.584, 0.761, 10.433], [0.033, 0.23, 12.644], [8.644, 3.95, 12.887], [7.057, 4.287, 8.532], [3.435, 3.739, 12.2], [2.818, 5.676, 6.393], [5.484, 4.293, 8.876], [10.302, 1.92, 10.718], [4.62, 2.615, 6.619], [8.17, 0.663, 5.95], [8.886, 5.684, 7.415], [6.134, 2.924, 15.185], [5.308, 4.248, 14.732], [4.663, 6.101, 12.414], [1.88, 10.378, 6.865], [1.919, 4.988, 13.934], [2.037, 8.324, 13.778], [1.499, 5.693, 10.177], [4.791, 5.529, 8.082], [2.416, 3.504, 13.44], [7.236, 4.695, 12.994], [1.972, 9.331, 8.098], [1.638, 6.504, 7.143], [0.762, 6.567, 11.343], [3.396, 0.226, 13.811], [4.112, 4.986, 11.4], [9.27, 1.555, 6.815], [6.573, 7.714, 6.072], [3.086, 5.751, 10.406], [0.367, 1.914, 6.538], [4.869, 4.063, 5.887], [6.072, 10.046, 12.353], [4.868, 2.918, 8.221], [9.285, 6.987, 6.533], [3.149, 9.836, 9.09], [4.247, -0.099, 18.631], [9.59, 3.572, 8.859], [6.321, 9.27, 5.6], [5.033, 9.819, 11.101], [9.541, 9.507, 8.441], [2.144, 0.831, 11.113], [3.066, 2.214, 6.3], [1.113, 4.137, 10.411], [0.346, 6.641, 6.142], [0.998, 8.895, 16.312], [1.934, 2.08, 19.031], [9.443, 8.867, 20.154], [2.353, 0.703, 22.74], [1.104, 8.723, 18.294], [7.603, 9.795, 22.261], [4.402, 9.216, 20.188], [5.852, 7.39, 24.275], [8.235, 7.854, 16.466], [8.888, 4.839, 20.236], [2.692, 5.864, 20.57], [3.599, 1.047, 15.669], [9.353, 5.951, 22.751], [2.349, 4.577, 24.225], [7.606, 3.286, 23.848], [5.347, 5.011, 18.195], [4.104, 8.538, 23.845], [5.834, 0.365, 20.64], [0.604, 7.067, 22.459], [4.102, 1.821, 22.454], [4.104, 7.069, 22.457], [2.351, 9.827, 24.208], [4.284, 7.659, 18.623], [7.743, 9.776, 20.196], [2.696, 1.951, 17.248], [0.639, 3.549, 19.084], [8.97, 1.02, 20.65], [7.438, 0.315, 18.41], [9.352, 7.389, 24.274], [2.353, 5.95, 22.751], [6.294, 8.372, 20.068], [8.097, 3.011, 20.58], [3.727, 2.75, 19.668], [6.25, 3.078, 20.119], [5.852, 5.953, 22.748], [0.786, 9.649, 20.068], [9.357, 2.136, 24.268], [5.326, 10.282, 15.931], [7.603, 8.541, 23.846], [3.036, 2.838, 14.77], [7.608, 4.545, 22.268], [0.607, 1.821, 22.449], [0.599, 9.792, 22.261], [-0.269, 7.554, 15.339], [5.855, 9.833, 24.217], [2.46, 8.497, 20.358], [4.108, 9.794, 22.262], [9.358, 4.579, 24.226], [2.255, 7.015, 18.829], [2.353, 2.133, 24.275], [6.104, 1.599, 14.268], [0.629, 10.578, 15.215], [4.099, 4.543, 22.269], [4.102, 3.286, 23.85], [5.77, 5.849, 20.619], [5.854, 4.58, 24.219], [4.209, 4.678, 20.031], [4.378, 8.351, 16.56], [6.342, 6.68, 18.804], [2.85, 5.018, 18.253], [7.602, 7.07, 22.457], [9.355, 0.702, 22.742], [5.853, 2.139, 24.271], [0.603, 8.536, 23.846], [5.853, 0.704, 22.743], [2.356, 7.387, 24.277], [9.352, 9.831, 24.216], [7.604, 1.82, 22.455], [0.377, 6.288, 18.881], [2.114, 0.691, 20.553], [0.606, 3.285, 23.847], [0.603, 4.541, 22.266], [8.618, 2.713, 18.602], [9.328, 9.51, 17.025], [8.227, 6.522, 18.096], [8.887, 2.412, 13.328], [3.788, 4.675, 16.456], [6.043, 6.302, 13.967], [6.391, 8.121, 17.262], [2.876, 9.753, 16.299], [9.418, 1.718, 16.14], [0.354, 0.716, 18.607], [8.209, 10.438, 14.385], [1.198, 2.528, 12.932], [7.809, 6.036, 15.499], [5.217, 2.472, 16.501], [4.649, 8.539, 14.221], [9.17, 0.997, 17.772], [6.268, 10.071, 14.246], [7.609, 3.444, 15.615], [5.472, 1.615, 18.715], [9.723, 0.899, 14.268], [9.858, 4.848, 18.623], [0.667, 6.671, 13.511], [4.785, 6.488, 15.797], [2.464, 7.283, 16.692], [9.532, 4.739, 14.088], [9.745, 4.621, 16.698]]}, "run_times": ["melt and quench of 2 cells with the learned potential PET-MAD, 64 runs (170 atoms): 2,594 to 6,460 s each on 4 vCPUs (AMD EPYC, Intel Xeon).", "r²SCAN relaxation, 128 runs (170 atoms): 470 to 13,228 s each on 16 vCPUs (AMD EPYC, Intel Xeon).", "HSE06 single point, 4 runs (170 atoms): 803 to 1,091 s each on 16 vCPUs (AMD EPYC)."]}